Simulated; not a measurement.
{"formula": "C30H30N8O6", "space_group": "P-1", "property": "relaxed structure and formation energy", "method": {"name": "r²SCAN+rVV10", "program": "dft", "known_error": "On molecular and organic crystals with hydrogen in our tests, none with a Hubbard U, it put 14 formation energies 0.1 eV per atom below their measured enthalpies, and made volumes 5% too small, on average. Its competing phases and elements may have used any of our builds. Put on one zero, their energies agreed within 0.13 meV per atom in nine of ten, but about one magnetic run in fifty ended in another state."}, "notes": ["The hull is built from a list of measured and predicted phases of these elements, in the same method. Most of those were relaxed by a learned potential and then loosely by DFT, which in a few left the potential's cell as it was.", "The formation energy leaves out zero-point energy, which matters with so much hydrogen, and in our tests those of compounds rich in N–H bonds lay 0.06 to 0.19 eV per atom below their measured enthalpies.", "The cohesive energy is relative to free atoms, and not to free molecules.", "An organic compound can lie far above the hull and still keep, since its bonds change only over high barriers.", "The groups are judged by their atoms' distances, and leave out bonds to metals.", "A label such as C1 counts that element's sites, in the structure's order.", "The formation energy is relative to graphite, H₂ molecules, O₂ molecules and N₂ molecules.", "Our list of phases has no other structure of this formula, so none was compared.", "In a crystal of molecules, the gap in r²SCAN+rVV10 was typically 35 to 45% narrower than by G₀W₀ in our tests."], "values": {"formation_energy_eV_per_atom": -0.171, "energy_above_hull_meV_per_atom": 223, "cohesive_energy_eV_per_atom": 4.99, "band_gap_eV": 2.76, "gap_is_direct": false, "least_direct_gap_eV": 2.8, "density_g_per_cm3": 1.47, "volume_Å3_per_atom": 9.16, "magnetic_order": "none", "covalent_groups_of_non_metals_per_formula_unit": {"C12H10N4O": 2, "C6H10O4": 1}, "dimensions_of_bonding": 0, "is_polar": false, "nearest_neighbours_Å": {"H–N": 1.02, "H–O": 1.04, "C–H": 1.08, "C–O": 1.22, "C–N": 1.29, "C–C": 1.38}, "neighbours": {"C1, C9, C11, C13 and C14": "1 H at 1.08 to 1.09 Å and 2 C at 1.38 to 1.40 Å (C–C–C 118 to 119°)", "C2, C5, C7 and C10": "1 H at 1.08 to 1.09 Å, 1 N at 1.29 to 1.34 Å and 1 C at 1.38 to 1.45 Å (N–C–C 121 to 123°)", "C3 and C12": "2 H at 1.09 to 1.10 Å (105 to 106° apart) and 2 C at 1.51 to 1.52 Å (C–C–C 113 to 114°)", "C4": "1 N at 1.34 Å and 2 C at 1.39 and 1.50 Å", "C6": "1 O at 1.22 Å, 1 N at 1.36 Å and 1 C at 1.50 Å", "C8": "3 C (2 at 1.40 and 1 at 1.45 Å)", "C15": "2 O at 1.22 and 1.32 Å (123° apart) and 1 C at 1.51 Å", "H1, H2, H3, H5, H7, H8, H9, H10, H11, H12, H13, H14 and H15": "1 C at 1.08 to 1.10 Å", "H4": "1 N at 1.02 Å, facing 1 O at 2.79 Å (N–H···O 139°, beyond van der Waals contact), with 1 N to the side at 2.15 Å (N–H···N 107°)", "H6": "1 O at 1.04 Å, facing 1 N at 1.56 Å (O–H···N 176°)", "O1": "1 H at 1.04 Å and 1 C at 1.32 Å", "O2 and O3": "1 C at 1.22 Å", "N1": "1 C at 1.29 Å and 1 N at 1.35 Å (C–N–N 115°)", "N2 and N4": "2 C at 1.33 to 1.34 Å (117 to 119° apart)", "N3": "1 H at 1.02 Å, 1 N at 1.35 Å and 1 C at 1.36 Å (N–N–C 122°)"}, "lowest_mixture_of_other_formulas": [{"formula": "C", "share_of_atoms": 0.385}, {"formula": "NH3·H2O", "space_group": "Pbca", "share_of_atoms": 0.284, "formation_energy_eV_per_atom": -0.675}, {"formula": "NH4CH2O2N", "space_group": "Ibam", "share_of_atoms": 0.223, "formation_energy_eV_per_atom": -0.731, "structure_is_from": "the Materials Project"}, {"formula": "NH3", "space_group": "P2_13", "share_of_atoms": 0.108, "formation_energy_eV_per_atom": -0.365, "structure_is_from": "the Materials Project"}], "energy_above_that_mixture_meV_per_atom": 223}, "structure": {"cell": {"a": 5.892, "b": 7.071, "c": 16.706, "alpha": 91.16, "beta": 80.55, "gamma": 81.46}, "sites": [["C", "2i", -0.0154, 0.0292, 0.2518], ["C", "2i", 0.0098, 0.5751, 0.2621], ["C", "2i", 0.1001, 0.9645, 0.4656], ["C", "2i", 0.1039, 0.1468, 0.0992], ["C", "2i", 0.1783, 0.9102, 0.7973], ["C", "2i", 0.1644, 0.2221, 0.0165], ["C", "2i", 0.2022, 0.6142, 0.12], ["C", "2i", 0.2089, 0.555, 0.2022], ["C", "2i", 0.2189, 0.0223, 0.2207], ["C", "2i", 0.2223, 0.4577, 0.3595], ["C", "2i", 0.281, 0.0813, 0.1423], ["C", "2i", 0.2957, 0.8325, 0.4943], ["C", "2i", 0.4225, 0.4858, 0.225], ["C", "2i", 0.4286, 0.4351, 0.3044], ["C", "2i", 0.492, 0.2223, 0.5702], ["H", "2i", 0.0746, 0.0158, 0.6879], ["H", "2i", 0.0355, 0.8871, 0.4188], ["H", "2i", 0.1586, 0.3624, 0.7513], ["H", "2i", 0.1847, 0.742, 0.9869], ["H", "2i", 0.1693, 0.0859, 0.4362], ["H", "2i", 0.1997, 0.3996, 0.5951], ["H", "2i", 0.2206, 0.4225, 0.4225], ["H", "2i", 0.2387, 0.7001, 0.5169], ["H", "2i", 0.3617, 0.9081, 0.7748], ["H", "2i", 0.3692, 0.6209, 0.0813], ["H", "2i", 0.3533, 0.8983, 0.546], ["H", "2i", 0.3482, 0.9691, 0.2574], ["H", "2i", 0.4089, 0.6189, 0.6757], ["H", "2i", 0.4194, 0.5276, 0.8198], ["H", "2i", 0.4605, 0.0788, 0.1138], ["O", "2i", 0.3383, 0.3579, 0.5476], ["O", "2i", 0.364, 0.2373, 0.986], ["O", "2i", 0.4622, 0.149, 0.6359], ["N", "2i", 0.0068, 0.6627, 0.0953], ["N", "2i", 0.0172, 0.5284, 0.3385], ["N", "2i", 0.0262, 0.7267, 0.0193], ["N", "2i", 0.1224, 0.8505, 0.8719]], "relaxed_in": "r²SCAN+rVV10", "before_relaxation": {"source": "a measured one from the Crystallography Open Database", "space_group": "P-1", "cell": {"a": 5.966, "b": 7.261, "c": 16.896, "alpha": 89.86, "beta": 80.01, "gamma": 79.64}, "sites": [["C", "2i", 0.0013, 0.0295, 0.2484], ["C", "2i", 0.0173, 0.5787, 0.262], ["C", "2i", 0.1013, 0.9683, 0.4662], ["C", "2i", 0.1106, 0.1531, 0.0977], ["C", "2i", 0.1629, 0.9101, 0.7993], ["C", "2i", 0.1653, 0.2282, 0.015], ["C", "2i", 0.2032, 0.6186, 0.1204], ["C", "2i", 0.2138, 0.5591, 0.2025], ["C", "2i", 0.231, 0.0279, 0.2173], ["C", "2i", 0.2319, 0.4605, 0.3578], ["C", "2i", 0.2884, 0.0903, 0.1398], ["C", "2i", 0.297, 0.8331, 0.4938], ["C", "2i", 0.4272, 0.49, 0.2243], ["C", "2i", 0.4352, 0.4385, 0.303], ["C", "2i", 0.4919, 0.2197, 0.5703], ["H", "2i", 0.0437, 0.01, 0.6985], ["H", "2i", 0.0466, 0.9067, 0.4229], ["H", "2i", 0.1287, 0.3722, 0.7521], ["H", "2i", 0.158, 0.7427, 0.9903], ["H", "2i", 0.1613, 0.0795, 0.4436], ["H", "2i", 0.21, 0.3901, 0.5917], ["H", "2i", 0.2377, 0.4244, 0.4116], ["H", "2i", 0.2395, 0.7178, 0.5123], ["H", "2i", 0.3204, 0.9133, 0.7781], ["H", "2i", 0.3423, 0.6245, 0.0841], ["H", "2i", 0.3416, 0.891, 0.5404], ["H", "2i", 0.3479, 0.9851, 0.2482], ["H", "2i", 0.4214, 0.6112, 0.6811], ["H", "2i", 0.4344, 0.5218, 0.8143], ["H", "2i", 0.4451, 0.0899, 0.1164], ["O", "2i", 0.3373, 0.3565, 0.5483], ["O", "2i", 0.3604, 0.2457, 0.9845], ["O", "2i", 0.4626, 0.145, 0.6347], ["N", "2i", 0.0081, 0.6628, 0.0969], ["N", "2i", 0.0251, 0.5314, 0.338], ["N", "2i", 0.0247, 0.7258, 0.02], ["N", "2i", 0.1124, 0.8477, 0.8735]]}}, "measured": ["Measured at 120 K: a = 5.966 Å, b = 7.261 Å, c = 16.896 Å, α = 89.86°, β = 80.01° and γ = 79.64° (Krueger et al., CrystEngComm, 2017; COD 7228771). The relaxed volume is 4.3% smaller. In the measured cell, the relaxed fractional coordinates put every atom but H within 0.11 Å of its measured place, and every H within 0.25 Å. A measured place of H is often rough, above all where it was found with X-rays, which hardly see H and put it too near the atom that it is bonded to."], "notes_on_the_results": {"notes": ["DFT reaches this structure both by itself and after a learned potential has taken the relaxation's first steps. No distortion of lower symmetry was looked for, except any that an order of spins or orbitals brings, so the crystal may be unstable against one.", "The strongest bonds, judged by their lengths, form separate C₁₂H₁₀ON₄ and C₆H₁₀O₄ groups, and the shortest contact between those is H–N at 1.56 Å. Between atoms other than H it is O–N at 2.60 Å.", "No moments survive from a start with parallel spins.", "The band gap is indirect, from the zone-boundary point k = (0, 0.5, −0.5) to the zone-boundary point k = (0.5, 0.5, 0.5). The least direct gap lies at the zone-boundary point k = (0.5, 0.5, 0.5). Here k is in the reciprocal axes of the conventional cell."]}, "run_times": {"relaxation_and_ground_state": ["The learned potential PET-MAD, first guess at the structure, which DFT may not use (74 atoms): 53 s on 4 vCPUs (AMD EPYC).", "r²SCAN+rVV10 single point, 2 runs (74 atoms, 16 k-points, spin-polarised): 16 to 18 s each on 16 vCPUs.", "r²SCAN+rVV10 relaxation, 4 runs (74 atoms): from 17 s (60 k-points, 2 steps) to 35 s (16 k-points, 16 steps) on 16 vCPUs, summing to 99 s.", "r²SCAN+rVV10 single point with band energies, 2 runs (74 atoms, 16 k-points): 33 s (bands at 73 k-points) and 37 s (bands at 45 k-points) on 16 vCPUs.", "Together these used 58 vCPU-minutes."]}}